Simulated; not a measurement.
{"formula": "LiTaO3", "space_group": "Pnma", "property": "band gap", "method": {"name": "HSE06, without phonons or spin–orbit coupling, but for the values that name the coupling", "program": "dft"}, "notes": ["HSE06's band edges were sought on its k-mesh, at points where the ground state's bands lie at or near their edges, and where its own levels pointed to a narrower gap. So a place that symmetry doesn't fix is usually taken from those bands, and is only rough.", "The change that spin–orbit coupling makes to the gap is from HSE06 made self-consistent with it.", "Coordinates of k are in the reciprocal axes of the conventional cell.", "The remaining notes are on the crystal's structure and ground state.", "A crystal with this formula and space group has been made, but this one began from another, predicted structure, and needn't have the same arrangement of atoms."], "structure": {"cell": {"a": 5.415, "b": 7.533, "c": 5.176}, "sites": [["Li", "4c", 0.0014, 0.25, 0.4992], ["Ta", "4a", 0, 0, 0], ["O", "4c", 0.4681, 0.25, 0.6169], ["O", "8d", 0.1913, 0.559, 0.6855]], "relaxed_in": "r²SCAN", "starting_structure": "a calculated one from the Open Quantum Materials Database"}, "values": {"band_gap_eV": 4.77, "gap_type": "indirect, but nearly direct", "valence_top_at": "near k = (0.1, 0.35, 0.19)", "conduction_bottom_at": "Γ", "least_direct_gap_eV": 4.79, "least_direct_gap_at": "Γ", "band_gap_with_spin_orbit_eV": 4.7, "gap_type_with_spin_orbit": "direct, or nearly so", "least_direct_gap_with_spin_orbit_eV": 4.7}, "measured": ["Measured on LiTaO3 (R3c): band gap 4.7 eV.", "Measured on LiTaO3 (R3c): band gap 4.53 eV (powder, diffuse reflectance).", "Measured on LiTaO3 (R3c): smallest direct gap 4.9 eV (298 K)."], "ground_state": {"method": "r²SCAN", "program": "dft", "energy_above_hull_meV_per_atom": 23, "band_gap_eV": 3.75, "band_gap_with_spin_orbit_eV": 3.67, "magnetic_order": "none"}, "notes_on_the_results": {"notes": ["The remaining notes are on the crystal's structure and ground state.", "The crystal lies 23 meV per atom above another structure of this formula, a measured one (COD 2101846) in space group R3c."], "on_the_method": {"known_error": "In our tests on 35 oxides of early transition metals to which it gave over 4 eV, HSE06's gap was always wider than the measured one, mostly an edge of absorption, by 1.0 eV on average."}}, "run_times": {"this_property": ["HSE06 single point with band energies, 2 runs (20 atoms, 24 k-points): 14 s (bands at 9 k-points) and 18 s (bands at 1 k-point) on 16 vCPUs (Intel Xeon).", "HSE06+SOC single point with band energies (20 atoms, 24 k-points, bands at 1 k-point): 2.2 min on 16 vCPUs (Intel Xeon).", "Together these used 44 vCPU-minutes."]}}